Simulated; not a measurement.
{"formula": "VPd2Cu2", "space_group": "C2/m", "property": "plasma frequency and Fermi velocity", "method": {"name": "r²SCAN", "program": "The DFT code and BoltzTraP2 26.3.1", "known_error": "In our tests on 28 metals, its plasma frequencies missed the measured ones by 13% in the median and were mostly too high, most of all in the magnets Fe and FeSn, at 1.7 and 2.6 times the measured."}, "notes": ["BoltzTraP2 interpolated the bands from 1586 irreducible k-points. The sums over the Fermi surface are at 300 K, without spin–orbit coupling. The plasma frequency is Drude's, unscreened. All electrons are taken to have one mean free path λ, which isn't calculated. Correlations that make electrons heavier are left out.", "These are the figures of the magnetic order that is given, and can change much with that order."], "caution": "The crystal's structure or ground state is in some doubt; see the notes after the results.", "values": {"plasma_frequency_eV": 1.75, "rms_fermi_velocity_1e5_m_per_s": 2.2, "resistivity_times_mean_free_path_1e-16_ohm_m2": 39.8, "lowest_plasma_frequency_eV": 1.55, "highest_plasma_frequency_eV": 2.02, "resistivity_times_mean_free_path_along_best_axis_1e-16_ohm_m2": 32.3, "resistivity_times_mean_free_path_along_worst_axis_1e-16_ohm_m2": 48.4}, "structure": {"cell": {"a": 8.404, "b": 3.694, "c": 5.919, "beta": 133.55}, "sites": [["V", "2a", 0, 0, 0], ["Pd", "4i", 0.4064, 0, 0.1991], ["Cu", "4i", 0.1989, 0, 0.5926]], "relaxed_in": "r²SCAN", "starting_structure": "a calculated one from the Alexandria database"}, "ground_state": {"method": "r²SCAN", "program": "dft", "energy_above_hull_meV_per_atom": 41, "magnetic_order": "antiferromagnetic"}, "notes_on_the_results": {"notes": ["The plasma frequency is 2.02 eV at 21° from the normal to the ab plane, 1.64 along b and 1.55 at 21° from a, with a root mean square of 1.75. On their own k-mesh, these sums have 0.32 states per eV and atom at the Fermi level.", "The resistivity times λ is 32.3 × 10⁻¹⁶ Ω m² at 13° from the normal to the ab plane, 42.1 along b and 48.4 at 13° from a, with a harmonic mean of 39.8.", "The remaining notes are on the crystal's structure and ground state.", "Only some starts reach its moments, and DFT often gives such a metal moments that the real one lacks, so this one's may not be real."]}, "run_times": {"this_property": ["r²SCAN single point with band energies, 18 runs (20 atoms, 360 k-points, spin-polarised): from 66 s (bands at 93 k-points) to 2.0 min (bands at 227 k-points) on 16 vCPUs (AMD EPYC), summing to 27 min.", "BoltzTraP2, band interpolation and Boltzmann transport, 4 runs (20 atoms): from 4 s (24 bands, 93 irreducible k-points) to 14 s (26 bands, 1,586 irreducible k-points) on 4 vCPUs (Intel Xeon), summing to 29 s.", "Together these used 7.4 vCPU-hours."]}}